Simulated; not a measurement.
{"formula": "Ca2Rh3Bi", "space_group": "R-3m", "property": "relaxed structure and formation energy", "method": {"name": "r²SCAN", "program": "dft", "known_error": "On alloys and other crystals with few anions or none in our tests, it missed measured formation enthalpies by 0.05 eV per atom and volumes by 1.5% on average. Its competing phases and elements may have used any of our builds. Put on one zero, their energies agreed within 0.13 meV per atom in nine of ten, but about one magnetic run in fifty ended in another state."}, "notes": ["A learned potential took the relaxation's first steps, and DFT finished it. No distortion of lower symmetry was looked for, except any that an order of spins or orbitals brings, so the crystal may be unstable against one.", "The hull is built from a list of measured and predicted phases of these elements, in the same method. Most of those were relaxed by a learned potential and then loosely by DFT, which in a few left the potential's cell as it was.", "In our tests the cohesive energies of 22 transition metals missed by 0.4 eV per atom on average, and a compound carries its elements' errors in proportion.", "Without spin–orbit coupling, which lowers free atoms of Tl, Pb, Bi and Po, the cohesive energy is too high.", "The states at the Fermi level are averaged over about 0.1 eV.", "The formation energy is relative to fcc Ca, fcc Rh and rhombohedral Bi.", "Our list of phases has no other structure of this formula, so none was compared."], "structure": {"cell": {"a": 5.653, "c": 12.87}, "sites": [["Ca", "6c", 0, 0, 0.3755], ["Rh", "9d", 0.5, 0, 0.5], ["Bi", "3a", 0, 0, 0]], "relaxed_in": "r²SCAN", "before_relaxation": {"source": "a calculated one from the Alexandria database", "space_group": "R-3m", "cell": {"a": 5.702, "c": 12.989}, "sites": [["Ca", "6c", 0, 0, 0.3754], ["Rh", "9d", 0.5, 0, 0.5], ["Bi", "3a", 0, 0, 0]]}}, "values": {"formation_energy_eV_per_atom": -0.497, "energy_above_hull_meV_per_atom": 61, "cohesive_energy_eV_per_atom": 4.29, "band_gap_eV": 0.0, "states_at_fermi_level_per_eV_per_atom": 0.51, "unenhanced_sommerfeld_coefficient_mJ_per_K2_per_mol_of_atoms": 1.21, "density_g_per_cm3": 8.36, "volume_Å3_per_atom": 19.79, "magnetic_order": "none", "formation_energy_with_spin_orbit_eV_per_atom": -0.47, "band_gap_with_spin_orbit_eV": 0.0, "states_at_fermi_level_with_spin_orbit_per_eV_per_atom": 0.53, "dimensions_of_bonding": 3, "is_polar": false, "nearest_neighbours_Å": {"Rh–Bi": 2.7, "Ca–Rh": 3.14}, "neighbours": {"Ca": "9 Rh (3 at 3.14 and 6 at 3.25 Å), 4 Ca (1 at 3.20 and 3 at 3.44 Å) and 3 Bi at 3.31 Å", "Rh": "2 Bi at 2.70 Å, 4 Rh at 2.83 Å and 6 Ca (2 at 3.14 and 4 at 3.25 Å)", "Bi": "6 Rh at 2.70 Å and 6 Ca at 3.31 Å [icosahedron]"}, "lowest_mixture_of_other_formulas": [{"formula": "CaRh2", "space_group": "P6_3/mmc", "share_of_atoms": 0.544, "formation_energy_eV_per_atom": -0.448, "structure_is_by_analogy": true}, {"formula": "Ca4Rh7Bi6", "space_group": "Im-3m", "share_of_atoms": 0.333, "formation_energy_eV_per_atom": -0.555, "structure_is_from": "Alexandria"}, {"formula": "Ca3Bi2", "space_group": "Pnma", "share_of_atoms": 0.122, "formation_energy_eV_per_atom": -1.056, "structure_is_from": "our own calculations"}], "energy_above_that_mixture_meV_per_atom": 61}, "notes_on_the_results": {"notes": ["The values with spin–orbit coupling rest on a further run, with no atom moved. All the others leave it out. In our tests on four compounds of Pb, formation energies lay 0.12 eV per atom below measured enthalpies on average without the coupling, and 0.03 below with it. The coupling's change in the states at the Fermi level is only rough, above all near a band's edge, since its tetrahedra aren't corrected for the bands' curvature.", "No lower state came from starting with parallel spins."]}, "run_times": {"relaxation_and_ground_state": ["The learned potential PET-MAD, first guess at the structure, which DFT may not use (6 atoms): 14 s on 4 vCPUs (AMD EPYC).", "r²SCAN single point, 5 runs (6 atoms): from 7 s (7×7×7 k-mesh, light settings) to 12 s (9×9×9 k-mesh) on 4 vCPUs (AMD EPYC), summing to 45 s.", "r²SCAN relaxation (6 atoms, 7×7×7 k-mesh, 5 steps): 10 s on 4 vCPUs (AMD EPYC).", "r²SCAN single point with band energies (6 atoms, 432 k-points, bands at 189 k-points): 18 s on 4 vCPUs (AMD EPYC).", "r²SCAN single point with density of states (6 atoms, 175 k-points, 1,400-point k-mesh for the density of states): 14 s on 4 vCPUs (AMD EPYC).", "r²SCAN+SOC single point with density of states (6 atoms, 175 k-points, 1,400-point k-mesh for the density of states): 20 s on 16 vCPUs (AMD EPYC).", "Together these used 12 vCPU-minutes."]}}